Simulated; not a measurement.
{"film": "ScSi", "face": "ScSi(010)", "precursor": "Sc(N(CH3)2)3", "co_reactants": ["SiH3CH3"], "about": "A calculated cycle of thermal atomic layer deposition (ALD), in growth on one face of the film itself, so it says nothing of nucleation on another material. Its values are calculated, and use a measurement only where they say so. The precursor and the process may never have been tried, and volatility wasn't calculated. * marks an adsorbed species, (g) a gas and (s) a solid. Formulas show which atoms are joined, and no multiple bonds.", "caveat": "In rev-vdW-DF2's tests of this slab with Cl, CO and an adatom, a finer k-mesh than the energies' moved an energy of adsorption by up to 0.01 eV (0.6%), a wider cell (where the site was the same) by 0.007 eV (0.3%), and more held layers by 0.02 eV (1.1%), where the percentages are of those energies' mean size. Its low work function can bring the program's warning of density in the vacuum, but 7.5 Å more vacuum moved the energies of HN(CH₃)₂, CH₃ and Br by at most 0.001 eV (0.1% of their binding).", "series": ["Thermal ALD on ScSi(010) with SiH3CH3, in which the metal's precursor changes", "Thermal ALD on ScSi(010) from Sc(N(CH3)2)3, in which the co-reactant changes", "Thermal ALD from Sc(N(CH3)2)3 and SiH3CH3, in which the film or its face changes"], "conditions": "Sc(N(CH3)2)3 at 10 Pa for 2 s, then SiH3CH3 at 100 Pa for 10 s, each followed by 5 s in vacuum. Single Sc(N(CH3)2)3 units are in equilibrium with larger molecules, which are taken to land as such units with no barrier.", "method": {"slab": "The slab was cut from the crystal at rev-vdW-DF2's lattice (a = 3.975, b = 9.870, c = 3.658 Å), and is 7.6 Å thick, with its lowest 50% of atoms held and Sc and Si outermost. In rev-vdW-DF2 it had the lowest surface energy of 26 endings of 9 low-index faces that aren't polar, each in its smallest cell, at chemical potentials midway between those of the film's equilibria with its two neighbouring solids.", "dft": "Plane-wave PAW DFT in our DFT code. Each adsorbed fragment and each step was calculated alone on a slab about 11 to 14 Å wide. Learned potentials proposed poses and paths, and rev-vdW-DF2 gave the structures and the adsorbates' harmonic vibrations. r²SCAN+rVV10, optB88-vdW and RPBE are single points on those. optB88-vdW is close kin to rev-vdW-DF2, so their agreement shows little. RPBE has no dispersion, and can leave a molecule unbound on those structures, which acts as a false barrier to its landing, so its kinetics means little for bulky precursors.", "network": "The steps were listed by rule: the loss of each ligand, the scissions of small fragments, chosen transfers of H and of ligands, and the ways to volatile products. A step outside that list may be faster. A metal complex or silane that any of our cycles doses is taken only in the pose in which it lands, even where a step makes it on the face. Some have a form that is lower by 0.2 to about 2 eV, so such a step can be far too slow. A larger ligand breaks down only by the one or two routes that a rough search with the learned potential PET-MAD found easiest, and takes H in one order. That choice matters: for one Ru precursor, adding other cycles' carbon fragments cut the growth 7 to 600 times, and the precursor's own deposition thousands of times.", "rates": "Harmonic transition-state theory, on the adsorbates' own modes less a saddle's lowest, with those under 50 cm⁻¹ raised to that, and ideal gases with their full entropy. There's no tunnelling, and equivalent paths count once. Diffusion and a molecule's landing in its adsorbed state are assumed to have no barrier. An atom joins or leaves a solid, with no barrier, as a bare adatom. On a flat face a lone one usually lies well above the solid, so the last ligand may leave more easily at a real step or island. A metal atom can also do so with one of the face's O, as at a kink, and in a further run with one halogen. Either can give etching, which may or may not be real. Where DFT's layers of a compound film's own elements, or of Al or Zn, gather into islands, atoms also pass straight between those and the solids, which can speed etching as well as growth, though a step's values are a lone adatom's. Other atoms first have to leave theirs.", "simulation": "Our own mean-field rate equations, with 15 sites a nm² and nothing fitted to measurements, ran from the clean face for up to 100 cycles. Residues can go on building up for thousands, so even a growth that isn't marked as still changing may later fall, or stop. By-products never return, one with a metal, Si or B but no C or H leaves no faster than its vapour pressure in that functional allows (where it isn't also a reactant, and the calculated solids and 100 Pa of O2 can make it up; RPBE's is often many powers of ten above the others', and can give false etching), and the face keeps its structure. In a cycle, residues stay on top and block the face, and a solid that their chemical potentials favour is only noted. The precursor was also run by itself, on the steps that all its cycles on this face share, and once more with its metal's carbides, nitrides, oxides and phosphides free to grow and one atomic layer of the film within reach. Any carbon of its own can also become graphite, with no barrier, in a third such run, and in no other. In those three its own O, and its N except on a nitride, are crowded as its other fragments are. No other solid has a surface of its own, so the model can miss the growth of an oxide that ends a real window. The cycles ended sooner only where they repeated exactly, or were very slow to integrate. Any others are marked as still changing if their deposit varied by over 5% plus 0.005 atoms a nm² in the last 30, unless they swing. A swing's mean can depend on the time steps. The metal and each calculated compound of the film's two elements can grow, with no barrier to nucleation or to mixing, though a bare metal atom reaches a compound only through its pure solid, and one atomic layer of the earlier film can react in each cycle, or in the whole of a reactant's run by itself. Many windows rest on that depth. Si or B that nothing takes up stays adsorbed, so its dose limits itself by assumption. Bare foreign adatoms that are under 1e-20 a site name no solid, unless the face also holds islands of them, or bare carbon chains.", "crowding": "A fragment's binding weakens as in DFT's layers of it, or of one with the same two or more atoms other than H, and steeply beyond the densest, which a small cell can make too sharp for a large ligand. Any other, and NH3, is raised by the layer's spreading pressure times its van der Waals footprint, and if it's volatile by at most its binding. Any attraction in DFT's layers is left out, unless single atoms gather into islands. A gas with a calculated vapour pressure counts as volatile above 1e-4 Pa, a sharp switch that can itself start or stop the growth. Only this cycle's own layers lend their curves, so another cycle on this face may crowd the same fragment differently. A molecule that may lie on top of the layer takes almost no room, so one that evaporates slowly can pile up past a layer. A metal complex's saddle is raised as its reactants are, and any other by the mean of its two sides. There are no hydrogen bonds between unlike species, so NH3 and H2O are hindered too much. In 5678 of our rev-vdW-DF2 calculations of a fragment or a saddle in a layer of another, made after this rule was chosen, the mean rise was 0.52 eV, and 0.80 eV by this rule, whose mean error was 0.50 eV (77% of the rises' mean size). 40% of those layers were of O, CO, Cl or F, and 75% on pure metals. A full layer can jam, since a step's products need their whole size in it, which can give a false lack of growth. Growth can be very sensitive to those sizes: making one residue 7% smaller cut one cycle's a hundredfold, and giving fragments that differ only in H their own sizes, in place of one, moved some onsets by over 200 K, in several functionals alike. The model also assumes that H crowds only H, that bare metal atoms crowd only each other, that a co-reactant's own O, N, halogen, Si, B, Al or Zn species crowd only each other (but for O beside a halide or oxide precursor), and that all the rest crowd each other. In DFT's layers those groups do crowd each other. The assumption stands in for a real layer's defects and for reactions on top of it, so the groups' amounts can add up to more than a real face holds. One further run has a single group. Where a layer was calculated in two cells, and its lone fragment binds more strongly in the wider one than in the narrower, that gain is left out, as is any smaller repulsion."}, "checks_against_measurements": ["This model missed our pass mark against published processes (70% of each outcome right, and temperatures within 50 K, better than guessing their median and 75% in order). So did an earlier version, whose cases guided its changes. It ran at its own doses, on flat faces, and is fitted to no case, but wasn't built blind to any. Growth counted, self-limited or not, at any temperature that the paper tried, unless one foreign solid stayed favoured. The figures are rev-vdW-DF2's. Its new cases are too few for a pass. Of 6 processes that grew the metal, it grew it in 3, but all of those are just old cases with one more dose. In 6 that grew an oxide or a nitride, it grew no metal, but nothing else either. For 7 precursors, its temperatures of decomposition were a mean 219 K from the published ones (42% of the absolute temperature; +162 K with its sign), or 120 K (23%; +40 K) if their carbon can become graphite, against 85 K for guessing their median. Many of the published ones are only upper bounds, and one is disputed. On the old cases, which are no test of the changes, it grew the metal in 19 of the 24 that did (RPBE in 4, and rev-vdW-DF2 in 2 if every adsorbate crowds every other), and wrongly in 3 of the 11 that didn't. It was off by 78 K (16%; +58 K) in 18 lowest reported temperatures of growth, against 47 K for guessing, and by 267 K (50%; +255 K) in 8 of decomposition, or 126 K (24%; +37 K) with graphite, against 86 K. Temperatures outside 50 to 650 °C count as those ends, and without graphite 9 of the 15 precursors didn't decompose below 650 °C. Most of the processes that grew the metal burn the ligands of Ru, Rh or Ir, and none confirms the model's growth from a chloride, or of a silicide or an aluminide.", "The model also missed our pass mark on published processes for Co, Cu, Ni, Pt, W and four nitrides, with no silicide or aluminide among them. They were listed beforehand, but the model was then changed after runs on closely related cycles, and a few weren't calculated. In rev-vdW-DF2 it grew the metal in 13 of 15 that did (7 if every adsorbate crowds every other, and 4 in RPBE), though two of those were only a Cu precursor's own decomposition. The count stayed at 13 until more of nitrogen's steps were added, which made it 14, but that came after these results had been seen, so the gain is no test. It grew the metal in just 2 of 12 more that had been set aside as poorer tests. It grew a conducting nitride in 2 of 10 that did, and only from 450 °C. Of 28 that gave an oxide, another nitride or nothing, it wrongly grew the conductor in 11 (4 with that crowding), and nothing in 14. With O₂ or O₃ as the only co-reactant, all 12 processes of Co, Cu, Ni and W really gave oxides, but it gave the metal in 7. It was off by a mean 122 K (23% of the absolute temperature; +89 K with its sign) in 11 lowest reported temperatures of growth, most of all on the nitrides, against 79 K for guessing their median. In 11 temperatures of decomposition, many only bounds and none on Cu or Ni, it was off by 264 K (51%; +264 K), or 135 K (26%; +84 K) with graphite, against 66 K. Those figures count as 650 °C the 2 that didn't grow below that, and the 7 that didn't decompose (1 with graphite).", "Against the tabulated enthalpies of 26 whole reactions of 12 precursors (halides, carbonyls and RuO₄), for each molecule of precursor, the mean absolute error was 1.57 eV (47% of the mean size) in rev-vdW-DF2, 1.59 (47%) in r²SCAN+rVV10, 1.94 (57%) in optB88-vdW and 1.76 (52%) in RPBE. Every one was too far uphill in every method, so the methods' spread doesn't show this error. VASP repeated three of them in all but RPBE, and was a further 0.05 to 0.36 eV uphill (2% to 13% of the error). In rev-vdW-DF2, 93 differences between them of over 0.3 eV (5.1 on average) were 15% off, and 95% had the right sign. So rev-vdW-DF2 missed our pass mark (0.5 eV and 15%). For 3 that burn two precursors' ligands, the mean absolute error was 5.53 eV (8.9% of the mean size) in rev-vdW-DF2, 4.46 (7.1%) in r²SCAN+rVV10, 5.67 (9.1%) in optB88-vdW and 4.88 (7.8%) in RPBE. So rev-vdW-DF2 missed our pass mark (the same).", "Against 15 barriers of small molecules on Ru, Rh, Ir and NiAl, derived from measurements (three are those of functionals that match molecular beams, one of them RPBE), the mean absolute error was 0.41 eV (46% of the mean size) in rev-vdW-DF2, 0.50 (55%) in r²SCAN+rVV10, 0.35 (39%) in optB88-vdW and 0.16 (18%) in RPBE. On average rev-vdW-DF2 put the 7 from the gas 0.56 eV (77%) too low, the 5 splittings on the surface 0.29 eV (31%) too low and the 3 recombinations 0.28 eV (22%) too high. In rev-vdW-DF2, 29 differences between them of over 0.2 eV (0.87 on average) were 58% off, and 86% had the right sign. So rev-vdW-DF2 missed our pass mark (0.2 eV and 25%, with differences under 50% off and 85% right in sign). RPBE met it. Trends between faces are barely tested. No measured case had a halogen, a precursor or a large ligand, or was on Mo or a silicide.", "Against 9 binding energies of H, O and small molecules on Ru, Rh and Ir, derived from measurements, the mean absolute error was 0.33 eV (29% of the mean size) in rev-vdW-DF2, 0.49 (43%) in r²SCAN+rVV10, 0.33 (29%) in optB88-vdW and 0.29 (25%) in RPBE. In rev-vdW-DF2, all of them were too strong. RPBE's error is mostly that of NH₃ and two alkanes, which it binds too weakly or not at all. In rev-vdW-DF2, 7 differences between them of over 0.2 eV (0.61 on average) were 25% off, and 100% had the right sign. So rev-vdW-DF2 missed our pass mark (0.2 eV and 25%, with differences under 50% off and 85% right in sign). Trends between faces are barely tested. No measured case had a halogen, a precursor or a large ligand, or was on Mo or a compound."], "this_network": {"fragments": 61, "steps": {"with a saddle": 94, "with no saddle on their lowest proposed path": 3, "with an estimated top": 2}, "layers": 16}, "how_steps_are_given": "Each functional's list is the reaction energy and the barrier (electronic, in eV), and log10 of the rate constant per second at 200, 300 and 400 °C. All are for the bare face, and count from reactants that lie apart, so crowding changes them. A rate is the constant times each reactant's coverage, and a landing's is for one site at its dose's pressure. The bonds and the prefactor are rev-vdW-DF2's, and the prefactor goes with the electronic barrier at 300 °C. The lists of fastest steps rank only scissions, chosen transfers and desorption, and not additions or most other reverse steps, which may be faster.", "cycle": {"simulation": "rev-vdW-DF2's at 400 °C", "outcome": "no growth of ScSi, with solid SiC favoured", "route": "A closed route for one unit of film, which doesn't run at any useful rate. It's pieced together from the commonest steps in any of that simulation's cycles, with a preference for taking up a co-reactant and for ordinary by-products.", "net": {"reaction": "Sc(N(CH3)2)3(g) + SiH3CH3(g) → ScSi(s) + 3 CH3NCH2(g) + 5/2 H2(g) + CH4(g)", "electronic energy, and free energy at 200, 300 and 400 °C with each gas at 1 bar, in eV": {"rev-vdW-DF2": [2.36, -0.84, -1.42, -1.99], "r²SCAN+rVV10": [2.73, -0.48, -1.05, -1.63], "optB88-vdW": [2.54, -0.67, -1.24, -1.81], "RPBE": [2.09, -1.11, -1.68, -2.26]}, "agreement": "The functionals agree on the sign at 300 °C, where they differ by up to 0.63 eV, or 47% of its mean size.", "by_other_methods": {"about": "Enthalpy at 298 K, partly from measurement. The gases and the solid's free atoms are in each method, in Gaussians, with rev-vdW-DF2's vibrations. The atoms condense by their elements' measured enthalpies of sublimation (CRC Handbook, 2000), and a compound forms from its elements in rev-vdW-DF2. It has no spin–orbit coupling, whose lowering of a heavy atom would put deposition further downhill. No rate or simulation uses it. Against the tabulated enthalpies of 12 reductions of gaseous halides and oxides by H₂, the mean absolute error was 0.46 eV (20% of the mean size) in ωB97M-V, 0.55 (23%) in ωB97M(2) and 0.35 (15%) in CCSD(T). So ωB97M-V missed our pass mark (0.5 eV and 15%). On the 26 reactions by which the slabs' methods were checked, the mean absolute error was 0.72 eV (21% of the mean size) in ωB97M-V, 0.85 (25%) in ωB97M(2) and 0.32 (9.4%) in CCSD(T). On the 3 that burn ligands, the mean absolute error was 1.68 eV (2.7% of the mean size) in ωB97M-V, 1.68 (2.7%) in ωB97M(2) and 0.32 (2.1%) in CCSD(T) (on the 1 that gave a value). No scored case had Rh or Ir.", "enthalpy_at_25_°C_eV": {"CCSD(T)": 2.0, "ωB97M-V": 1.89, "ωB97M(2)": 1.92}}}, "doses": [{"dose": "Sc(N(CH3)2)3", "sum": "Sc(N(CH3)2)3(g) + Si* → ScSi(s) + 3 CH3NCH2(g) + 3/2 H2(g)", "steps": [{"step": "Sc(N(CH3)2)3(g) → Sc(N(CH3)2)3*", "rev-vdW-DF2": [-3.82, 0.0, -2.1, 0.1, 1.5], "r²SCAN+rVV10": [-4.07, 0.0, -3.2, -0.9, 0.7], "optB88-vdW": [-4.04, 0.0, -3.0, -0.7, 0.9], "RPBE": [-1.7, 0.0, 3.2, 3.7, 3.7]}, {"step": "Sc(N(CH3)2)3* → Sc(CH3NCH2)(N(CH3)2)2* + H*", "rev-vdW-DF2": [-0.55, 0.78, 5.7, 6.9, 7.7], "r²SCAN+rVV10": [-0.61, 0.82, 5.4, 6.6, 7.5], "optB88-vdW": [-0.59, 0.79, 5.7, 6.9, 7.7], "RPBE": [-0.46, 0.88, 4.7, 6.1, 7.0], "bonds_at_the_saddle": "C–H 1.60 Å", "log10_prefactor": 13.8}, {"step": "Sc(CH3NCH2)(N(CH3)2)2* → Sc(N(CH3)2)2* + CH3NCH2*", "note": "In DFT further bonds parted beyond its top.", "rev-vdW-DF2": [1.58, 1.84, -4.8, -1.5, 0.8], "r²SCAN+rVV10": [1.68, 1.94, -5.8, -2.3, 0.1], "optB88-vdW": [1.65, 1.86, -5.0, -1.6, 0.7], "RPBE": [1.34, 1.61, -2.3, 0.6, 2.6], "bonds_at_the_saddle": "Sc–C 3.20 Å", "log10_prefactor": 14.7}, {"step": "Sc(N(CH3)2)2* → Sc(CH3NCH2)(N(CH3)2)* + H*", "rev-vdW-DF2": [-0.44, 0.54, 8.7, 9.4, 10.0], "r²SCAN+rVV10": [-0.5, 0.67, 7.3, 8.3, 9.0], "optB88-vdW": [-0.49, 0.55, 8.6, 9.3, 9.9], "RPBE": [-0.41, 0.64, 7.6, 8.6, 9.2], "bonds_at_the_saddle": "C–H 1.59 Å", "log10_prefactor": 14.2}, {"step": "Sc(CH3NCH2)(N(CH3)2)* → Sc(N(CH3)2)* + CH3NCH2*", "rev-vdW-DF2": [1.66, 2.06, -8.5, -4.7, -2.0], "r²SCAN+rVV10": [1.78, 2.24, -10.5, -6.3, -3.4], "optB88-vdW": [1.68, 2.04, -8.3, -4.6, -1.9], "RPBE": [1.43, 2.05, -8.5, -4.7, -2.0], "bonds_at_the_saddle": "Sc–N 3.92 Å", "log10_prefactor": 13.4}, {"step": "Sc(N(CH3)2)* → Sc(CH3NCH2)* + H*", "rev-vdW-DF2": [-0.46, 0.61, 7.7, 8.6, 9.2], "r²SCAN+rVV10": [-0.51, 0.68, 7.0, 8.0, 8.7], "optB88-vdW": [-0.48, 0.64, 7.4, 8.4, 9.0], "RPBE": [-0.33, 0.71, 6.7, 7.7, 8.5], "bonds_at_the_saddle": "C–H 1.63 Å", "log10_prefactor": 14.0}, {"step": "Sc(CH3NCH2)* → Sc* + CH3NCH2*", "rev-vdW-DF2": [1.58, 1.85, -5.8, -2.4, 0.0], "r²SCAN+rVV10": [1.81, 2.03, -7.6, -3.9, -1.3], "optB88-vdW": [1.57, 1.82, -5.4, -2.1, 0.2], "RPBE": [1.43, 1.75, -4.6, -1.4, 0.8], "bonds_at_the_saddle": "Sc–C 3.11 Å", "log10_prefactor": 13.9}, {"step": "CH3NCH2* → CH3NCH2(g)", "times": "3", "rev-vdW-DF2": [1.74, 1.74, -1.5, 1.6, 3.9], "r²SCAN+rVV10": [1.85, 1.85, -2.7, 0.7, 3.0], "optB88-vdW": [1.81, 1.81, -2.3, 1.0, 3.3], "RPBE": [1.07, 1.07, 5.5, 7.5, 8.8], "log10_prefactor": 16.9}, {"step": "2 H* → H2*", "times": "3/2", "rev-vdW-DF2": [0.55, 1.13, 2.1, 4.2, 5.7], "r²SCAN+rVV10": [0.62, 1.21, 1.3, 3.5, 5.1], "optB88-vdW": [0.6, 1.19, 1.5, 3.7, 5.2], "RPBE": [0.55, 1.19, 1.5, 3.7, 5.2], "bonds_at_the_saddle": "H–H 1.36 Å", "log10_prefactor": 14.1}, {"step": "H2* → H2(g)", "times": "3/2", "rev-vdW-DF2": [0.22, 0.22, 11.9, 12.1, 12.3], "r²SCAN+rVV10": [0.24, 0.24, 11.7, 11.9, 12.1], "optB88-vdW": [0.22, 0.22, 11.8, 12.1, 12.2], "RPBE": [0.05, 0.05, 13.0, 13.1, 13.1], "log10_prefactor": 14.0}, {"step": "Sc* → Sc(s)", "reaction_energy_eV": {"rev-vdW-DF2": -1.38, "r²SCAN+rVV10": -1.45, "optB88-vdW": -1.35, "RPBE": -1.39}}, {"step": "Sc(s) + Si* → ScSi(s)", "reaction_energy_eV": {"rev-vdW-DF2": -1.31, "r²SCAN+rVV10": -1.31, "optB88-vdW": -1.24, "RPBE": -1.1}}]}, {"dose": "SiH3CH3", "sum": "SiH3CH3(g) → H2(g) + CH4(g) + Si*", "steps": [{"step": "SiH3CH3(g) → SiH3CH3*", "rev-vdW-DF2": [-1.1, 0.0, 5.1, 5.0, 5.0], "r²SCAN+rVV10": [-1.18, 0.0, 5.1, 5.0, 5.0], "optB88-vdW": [-1.13, 0.0, 5.1, 5.0, 5.0], "RPBE": [-0.48, 0.0, 5.1, 5.0, 5.0]}, {"step": "SiH3CH3* → SiH2CH3* + H*", "rev-vdW-DF2": [-0.19, 0.18, 11.5, 11.8, 11.9], "r²SCAN+rVV10": [-0.18, 0.23, 11.0, 11.3, 11.6], "optB88-vdW": [-0.23, 0.2, 11.4, 11.6, 11.8], "RPBE": [-0.3, 0.23, 11.1, 11.4, 11.6], "bonds_at_the_saddle": "Si–H 2.10 Å", "log10_prefactor": 13.4}, {"step": "SiH2CH3* → SiHCH3* + H*", "rev-vdW-DF2": [-0.1, 0.29, 10.2, 10.7, 10.9], "r²SCAN+rVV10": [-0.11, 0.33, 9.8, 10.3, 10.6], "optB88-vdW": [-0.06, 0.37, 9.4, 10.0, 10.3], "RPBE": [0.11, 0.43, 8.8, 9.4, 9.9], "bonds_at_the_saddle": "Si–H 2.17 Å", "log10_prefactor": 13.2}, {"step": "SiHCH3* → SiCH3* + H*", "rev-vdW-DF2": [-0.17, 0.44, 8.7, 9.4, 9.9], "r²SCAN+rVV10": [-0.21, 0.49, 8.2, 9.0, 9.6], "optB88-vdW": [-0.18, 0.47, 8.4, 9.2, 9.7], "RPBE": [-0.14, 0.54, 7.6, 8.5, 9.2], "bonds_at_the_saddle": "Si–H 2.40 Å", "log10_prefactor": 13.3}, {"step": "SiCH3* → CH3* + Si*", "rev-vdW-DF2": [-0.33, 0.58, 8.2, 9.3, 10.0], "r²SCAN+rVV10": [-0.42, 0.6, 8.0, 9.1, 9.8], "optB88-vdW": [-0.38, 0.53, 8.7, 9.6, 10.3], "RPBE": [-0.45, 0.48, 9.3, 10.1, 10.7], "bonds_at_the_saddle": "C–Si 2.83 Å", "log10_prefactor": 14.3}, {"step": "CH3* + H* → CH4*", "rev-vdW-DF2": [-0.01, 1.19, 1.1, 3.4, 4.9], "r²SCAN+rVV10": [0.01, 1.29, 0.1, 2.5, 4.2], "optB88-vdW": [0.05, 1.26, 0.4, 2.7, 4.4], "RPBE": [-0.13, 1.19, 1.1, 3.3, 4.9], "bonds_at_the_saddle": "C–H 1.70 Å", "log10_prefactor": 13.8}, {"step": "CH4* → CH4(g)", "rev-vdW-DF2": [0.26, 0.26, 11.2, 11.5, 11.6], "r²SCAN+rVV10": [0.29, 0.29, 10.8, 11.1, 11.4], "optB88-vdW": [0.29, 0.29, 10.8, 11.2, 11.4], "RPBE": [-0.05, 0.0, 13.0, 13.1, 13.1], "log10_prefactor": 13.7}, {"step": "2 H* → H2*", "values": "as above"}, {"step": "H2* → H2(g)", "values": "as above"}]}]}, "competing_reactions": {"fastest_steps_of_each_reactant_and_ligand": {"Sc(N(CH3)2)3*": [{"step": "Sc(N(CH3)2)3* → Sc(CH3NCH2)(N(CH3)2)2* + H*", "values": "as above"}, {"step": "Sc(N(CH3)2)3* → Sc(N(CH3)2)2* + N(CH3)2*", "rev-vdW-DF2": [0.78, 0.94, 3.4, 5.1, 6.3], "r²SCAN+rVV10": [0.79, 1.04, 2.3, 4.2, 5.5], "optB88-vdW": [0.81, 0.96, 3.1, 4.9, 6.1], "RPBE": [0.58, 0.82, 4.6, 6.1, 7.1], "bonds_at_the_saddle": "Sc–N 4.00 Å", "log10_prefactor": 13.3}, {"step": "Sc(N(CH3)2)3* + H* → Sc(N(CH3)2)2* + HN(CH3)2*", "note": "Its top is the highest of several saddles.", "rev-vdW-DF2": [1.15, 1.74, -7.6, -4.0, -1.6], "r²SCAN+rVV10": [1.17, 1.77, -7.9, -4.3, -1.8], "optB88-vdW": [1.28, 1.85, -8.7, -4.9, -2.3], "RPBE": [0.9, 1.61, -6.1, -2.8, -0.5], "bonds_at_the_saddle": "Sc–N 3.33 Å, N–H 1.05 Å", "log10_prefactor": 11.3}, {"step": "Sc(N(CH3)2)3* → Sc(N(CH3)2)3(g)", "rev-vdW-DF2": [3.82, 3.82, -20.5, -13.5, -8.7], "r²SCAN+rVV10": [4.07, 4.07, -23.2, -15.7, -10.5], "optB88-vdW": [4.04, 4.04, -22.8, -15.4, -10.3], "RPBE": [1.7, 1.7, 2.1, 5.1, 7.2], "log10_prefactor": 20.1}], "SiH3CH3*": [{"step": "SiH3CH3* → SiH2CH3* + H*", "values": "as above"}, {"step": "SiH3CH3* → SiH3* + CH3*", "rev-vdW-DF2": [0.02, 0.59, 7.2, 8.3, 9.0], "r²SCAN+rVV10": [0.03, 0.64, 6.8, 7.9, 8.7], "optB88-vdW": [-0.04, 0.54, 7.8, 8.7, 9.4], "RPBE": [-0.01, 0.61, 7.1, 8.1, 8.9], "bonds_at_the_saddle": "C–Si 2.75 Å", "log10_prefactor": 13.5}, {"step": "SiH3CH3* → SiH3CH3(g)", "rev-vdW-DF2": [1.1, 1.1, 4.4, 6.4, 7.7], "r²SCAN+rVV10": [1.18, 1.18, 3.6, 5.7, 7.2], "optB88-vdW": [1.13, 1.13, 4.1, 6.1, 7.5], "RPBE": [0.48, 0.48, 11.0, 11.9, 12.4], "log10_prefactor": 16.0}], "N(CH3)2*": [{"step": "N(CH3)2* → CH3NCH2* + H*", "rev-vdW-DF2": [0.26, 0.97, 4.3, 5.8, 6.9], "r²SCAN+rVV10": [0.28, 1.07, 3.2, 4.9, 6.1], "optB88-vdW": [0.25, 1.0, 4.0, 5.5, 6.6], "RPBE": [0.3, 1.15, 2.3, 4.2, 5.5], "bonds_at_the_saddle": "C–H 1.92 Å", "log10_prefactor": 14.3}]}, "the_precursor_alone": {"about": "One dose and purge of the precursor on the clean face at 400 °C, in rev-vdW-DF2's simulation.", "gases_given_off_less_taken_up_per_nm2": {"H2(g)": 2.9, "CH3NCH2(g)": 1.9, "[Sc(N(CH3)2)3]2(g)": -0.75, "Sc(N(CH3)2)3(g)": -0.55, "HCN(g)": 0.22}, "left_on_each_nm2": {"Sc(CH3NCH2)(N(CH3)2)*": 1.9, "C*": 0.26, "CN*": 0.095, "C2*": 0.062}, "one_of_its_routes": "[Sc(N(CH3)2)3]2(g) → 2 Sc(CH3NCH2)(N(CH3)2)* + 2 CH3NCH2(g) + 2 H2(g)", "steps": [{"step": "[Sc(N(CH3)2)3]2(g) → 2 Sc(N(CH3)2)3*", "rev-vdW-DF2": [-5.22, 0.0, 3.6, 3.6, 3.6], "r²SCAN+rVV10": [-5.5, 0.0, 3.6, 3.6, 3.6], "optB88-vdW": [-5.48, 0.0, 3.6, 3.6, 3.6], "RPBE": [-1.98, 0.0, 3.5, 2.1, 0.3]}, {"step": "Sc(N(CH3)2)3* → Sc(CH3NCH2)(N(CH3)2)2* + H*", "times": "2", "values": "as above"}, {"step": "Sc(CH3NCH2)(N(CH3)2)2* → Sc(N(CH3)2)2* + CH3NCH2*", "times": "2", "values": "as above"}, {"step": "Sc(N(CH3)2)2* → Sc(CH3NCH2)(N(CH3)2)* + H*", "times": "2", "values": "as above"}, {"step": "CH3NCH2* → CH3NCH2(g)", "times": "2", "values": "as above"}, {"step": "2 H* → H2*", "times": "2", "values": "as above"}, {"step": "H2* → H2(g)", "times": "2", "values": "as above"}]}, "by_thermodynamics": {"about": "Each reactant's most favourable overall reaction by itself or with the film, whatever its rate, among the calculated solids and this network's gases, by rev-vdW-DF2's free energy at 300 °C.", "Sc(N(CH3)2)3": {"reaction": "12 ScSi(s) + [Sc(N(CH3)2)3]2(g) → 8 ScH2(s) + 6 ScN(s) + 12 SiC(s) + 10 H2(g)", "electronic energy, and free energy at 200, 300 and 400 °C with each gas at 1 bar, in eV": {"rev-vdW-DF2": [-18.62, -25.18, -25.76, -26.37], "r²SCAN+rVV10": [-20.47, -27.03, -27.61, -28.22], "optB88-vdW": [-20.53, -27.1, -27.67, -28.29], "RPBE": [-9.55, -16.12, -16.69, -17.31]}, "agreement": "The functionals agree on the sign at 300 °C, where they differ by up to 10.98 eV, or 45% of its mean size."}, "SiH3CH3": {"reaction": "SiH3CH3(g) → SiC(s) + 3 H2(g)", "electronic energy, and free energy at 200, 300 and 400 °C with each gas at 1 bar, in eV": {"rev-vdW-DF2": [-0.01, -1.2, -1.38, -1.57], "r²SCAN+rVV10": [0.08, -1.11, -1.29, -1.48], "optB88-vdW": [0.03, -1.17, -1.35, -1.53], "RPBE": [0.6, -0.59, -0.77, -0.96]}, "agreement": "The functionals agree on the sign at 300 °C, where they differ by up to 0.61 eV, or 51% of its mean size."}}, "decomposition_in_the_gas": {"method": "Single points in Gaussian bases in our DFT code, on PBE0-D3(BJ) structures, for the single steps that a search with the learned potential OrbMol-v2 found likeliest. Saddles have transition-state theory's rates, and bonds that break without one a ceiling, from rejoining at every collision. The rates are for 10 Pa of the vapour in 100 Pa of N2, and are forward ones alone, so less is lost where the products rejoin. Surfaces, chains and routes of several steps aren't counted, and can be far faster. Against 5 measured rates of silanes' and aluminium alkyls' eliminations at high pressure, the rates were off by a mean factor of 18.1 in ωB97M-V, 19.8 in PBE0-D3(BJ) and 86.0 in r²SCAN-D4. As free-energy barriers, in ωB97M-V, 8 differences between them of over 0.2 eV (0.68 on average) were 29% off, and 100% had the right sign. So ωB97M-V missed our pass mark (tenfold, with differences under 50% off and 85% right in sign). No transition metal's rate was checked, nor the slowing at low pressure. These rates aren't in the simulation.", "Sc(N(CH3)2)3": {"fastest_at_400_°C": "Sc(N(CH3)2)3 → ScH(N(CH3)2)2 + CH3NCH2", "doubts": ["These are the rates of the route through single Sc(N(CH3)2)3 alone, and neither the vapour's rate nor a ceiling on it: at 300 °C it's mostly oligomers, which may decompose far faster by themselves."], "log10 of the calculated channels' forward rate per second at 200, 300 and 400 °C": {"ωB97M-V": [-8.9, -2.8, 1.4], "PBE0-D3(BJ)": [-10.2, -3.9, 0.6], "r²SCAN-D4": [-9.3, -3.1, 1.2], "ωB97M(2)": [-10.0, -3.7, 0.7], "CCSD(T)": [-9.9, -3.6, 0.8]}, "notes_on_the_results": {"doubts": ["The splitting of Sc2(N(CH3)2)6 isn't counted as decomposition. In ωB97M-V, under 0.1% of the formula units in 10 Pa are single Sc(N(CH3)2)3 at 100 °C, and under 0.1% at 400 °C. The total lacks their reactions with each other, and the oligomers' own channels."]}}, "SiH3CH3": {"fastest_at_400_°C": "SiH3CH3 → SiHCH3 + H2", "doubts": ["This molecule is one of the check's. At 915 °C and high pressure, ωB97M-V's rate for single molecules is 1.8 times too slow."], "log10 of the calculated channels' forward rate per second at 200, 300 and 400 °C": {"ωB97M-V": [-14.1, -9.2, -5.7], "PBE0-D3(BJ)": [-12.9, -8.2, -4.9], "r²SCAN-D4": [-12.6, -7.9, -4.7], "ωB97M(2)": [-15.1, -10.0, -6.4], "CCSD(T)": [-14.6, -9.5, -6.0]}}}}, "simulated_growth": {"about": "Simulated every 25 °C. Growth is the metal's atoms a nm² in the last cycle, and counts from 0.15. It's unlimited, as in chemical vapour deposition, if it's over 30 or if a dose of the precursor by itself still deposits over a quarter as much after 200 to 1,900 s of it, on the shared steps, which lack any traps or routes that this cycle's add. That deposit may then still be changing, by tenfold or more. What one reactant deposits otherwise is named at about that share, and etching is a net loss of the metal. Such rates assume an endless supply of gas. Self-limited growth needn't be saturated, since the cycle may clear the residues that stop a reactant by itself. A window is where growth is self-limited, the metal's share of the deposit is within 9 at.% of the film's, the precursor doesn't go on depositing with its residues, and no foreign solid is named. One is named only if it's favoured at the end of every dose (in unlimited growth, of the precursor's), among the elements and the incomplete set of compounds, nearly all binary, that were calculated. The face also has to hold over one atom a nm² of each of its foreign elements, even if only in whole ligands, so a solid may be favoured within a window too. Of several, the one that gains most for each of its atoms is named, though another may be more stable. All four functionals put every checked deposition from a halide, a carbonyl or RuO4 too far uphill, by about half of its enthalpy's mean size, so a lack of growth, or etching, may be false even where they agree.", "doubt": "Any metal from the precursor by itself grows at this compound face's rates, though it would soon cover the face, so such growth may be false. The precursor's carbon has no sink in the model's main runs, so any that stays shuts the face, and limits the growth by assumption. A lack of deposition by the precursor alone, or a window's upper end, is therefore no sign that it's stable. In the other limit, if its carbon can also become graphite with no barrier, which may be too easy, the precursor alone first goes on depositing at 425 °C in rev-vdW-DF2. Only bare C atoms and chains become graphite, so any other fragments can jam the face, and delay that by over 100 K.", "rev-vdW-DF2": {"outcomes": {"50 °C": "no growth of ScSi, with solid C favoured", "75 to 200 °C": "no growth of ScSi, with solid SiC favoured", "225 to 275 °C": "no growth of ScSi, with solid C favoured", "300 to 400 °C": "no growth of ScSi, with solid SiC favoured", "425 to 450 °C": "no growth of ScSi, with solid SiC favoured; the precursor by itself deposits more if its residues can form Sc2C3", "475 to 500 °C": "unlimited growth, with solid SiC favoured; the precursor by itself deposits more if its residues can form Sc2C3", "525 °C": "unlimited growth, with solid C favoured; the precursor by itself deposits more if its residues can form ScN", "550 °C": "unlimited growth, with solid C favoured; the precursor by itself deposits more if its residues can form Sc4C3", "575 to 650 °C": "unlimited growth, with solid ScN favoured; the precursor by itself deposits more if its residues can form Sc2C"}, "°C": [100, 150, 200, 250, 300, 350, 400], "Sc in a cycle": [0, 0, 0, 0, 0, 0.015, 0.027], "Si in a cycle": [0, 0, 0, 0, 0, 0.015, 0.027], "Sc from the precursor alone, with no sink for its carbon": [0, 0, 0, 0, 0, 0.0077, 0.043], "the same if its residues can form solids": [0, 0, 0, 0, 0, 0.0078, 0.1], "Sc from the precursor alone, if its residues can form solids, and its carbon graphite, with no barrier": [0, 0, 0, 0, 0, 0.0078, 0.13], "still_changing_in_the_last_cycle": "375 to 475 °C", "earlier_cycles_that_did_grow_where_the_last_doesn't,_if_ten_or_more": {"400 °C": 15}, "C left in broken ligands by its first dose": [3.0, 3.0, 3.0, 3.0, 3.4, 4.5, 4.3], "at_400_°C_where_the_cycles_give_no_growth": {"left_on_each_nm2": {"Si*": 18, "C2*": 6.1, "N*": 2.0, "Sc(CH3NCH2)(N(CH3)2)*": 0.12}, "most_limiting_step": "None was confirmed. Making Sc(CH3NCH2)(N(CH3)2)* → Sc(N(CH3)2)* + CH3NCH2* ten times faster both ways raises the growth a few cycles later from 0.026 to 0.054, the most of 31 tried that pile up no residue, but that gain fades. Over the last 20 of 200 more cycles the mean growth is 0.016 with that haste, and 0.015 without. No other step was followed so long."}}, "r²SCAN+rVV10": {"outcomes": {"50 to 475 °C": "no growth of ScSi, with solid SiC favoured", "500 to 550 °C": "no growth of ScSi, with solid SiC favoured; the precursor by itself deposits more if its residues can form Sc2C3", "575 °C": "unlimited growth, with solid SiC favoured; the precursor by itself deposits more if its residues can form Sc2C3", "600 °C": "unlimited growth, with solid SiC favoured; the precursor by itself deposits more if its residues can form ScN", "625 °C": "unlimited growth, with solid C favoured; the precursor by itself deposits more if its residues can form Sc4C3", "650 °C": "unlimited growth, with solid ScN favoured; the precursor by itself deposits more if its residues can form Sc2C"}, "°C": [100, 150, 200, 250, 300, 350, 400], "Sc in a cycle": [0, 0, 0, 0, 0, 0, 0.014], "Si in a cycle": [0, 0, 0, 0, 0, 0, 0.014], "Sc from the precursor alone, with no sink for its carbon": [0, 0, 0, 0, 0, 0, 0.0054], "Sc from the precursor alone, if its residues can form solids, and its carbon graphite, with no barrier": [0, 0, 0, 0, 0, 0, 0.0055], "still_changing_in_the_last_cycle": "425 and 500 to 550 °C", "C left in broken ligands by its first dose": [3.0, 3.0, 3.0, 3.0, 3.1, 3.8, 4.3], "at_400_°C_where_the_cycles_give_no_growth": {"left_on_each_nm2": {"Si*": 17, "Sc(CH3NCH2)(N(CH3)2)*": 1.6, "C2*": 1.1, "N*": 0.73}}}, "optB88-vdW": {"outcomes": {"50 to 75 °C": "no growth of ScSi, with solid C favoured", "100 to 375 °C": "no growth of ScSi, with solid SiC favoured", "400 to 450 °C": "unlimited growth, with solid SiC favoured", "475 to 500 °C": "unlimited growth, with solid SiC favoured; the precursor by itself deposits more if its residues can form Sc2C3", "525 °C": "unlimited growth, with solid C favoured; the precursor by itself deposits more if its residues can form ScN", "550 °C": "unlimited growth, with solid C favoured; the precursor by itself deposits more if its residues can form Sc4C3", "575 to 650 °C": "unlimited growth, with solid ScN favoured; the precursor by itself deposits more if its residues can form Sc4C3"}, "°C": [100, 150, 200, 250, 300, 350, 400], "Sc in a cycle": [0, 0, 0, 0, 0, 0.027, 0.22], "Si in a cycle": [0, 0, 0, 0, 0, 0.027, 0.22], "Sc from the precursor alone, with no sink for its carbon": [0, 0, 0, 0, 0, 0.011, 0.11], "Sc from the precursor alone, if its residues can form solids, and its carbon graphite, with no barrier": [0, 0, 0, 0, 0, 0.011, 0.18], "C left in broken ligands by its first dose": [3.0, 3.0, 3.0, 3.0, 3.2, 4.5, 4.5], "at_375_°C_where_the_cycles_give_no_growth": {"left_on_each_nm2": {"Si*": 17, "C2*": 2.0, "N*": 1.3, "Sc(CH3NCH2)(N(CH3)2)*": 1.2}, "most_limiting_step": "Sc(CH3NCH2)(N(CH3)2)* → Sc(N(CH3)2)* + CH3NCH2*, in the dose and purge of SiH3CH3. Its barrier on the bare face is 2.04 eV. Made ten times faster both ways, it raises the growth a few cycles later from 0.09 to 0.34, the most of 28 tried that pile up no residue. Over the last 20 of 200 more cycles the mean growth is 0.24 with that haste, and 0.081 without."}}, "RPBE": {"outcomes": {"50 to 125 °C": "no growth of ScSi, with solid C favoured", "150 °C": "no growth of ScSi, with solid SiC favoured", "175 to 250 °C": "no growth of ScSi, with solid C favoured", "275 to 375 °C": "no growth of ScSi, with solid SiC favoured", "400 °C": "unlimited growth, with solid SiC favoured", "425 to 550 °C": "unlimited growth, with solid C favoured", "575 °C": "unlimited growth, with solid ScN favoured", "600 to 625 °C": "unlimited growth, with solid ScN favoured; the precursor by itself deposits more if its residues can form Sc2C", "650 °C": "unlimited growth, with solid Sc4C3 favoured; the precursor by itself deposits more if its residues can form Sc2C"}, "°C": [100, 150, 200, 250, 300, 350, 400], "Sc in a cycle": [0, 0, 0, 0, 0, 0.026, 0.4], "Si in a cycle": [0, 0, 0, 0, 0, 0.026, 0.4], "Sc from the precursor alone, with no sink for its carbon": [0, 0, 0, 0, 0, 0.0083, 0.14], "Sc from the precursor alone, if its residues can form solids, and its carbon graphite, with no barrier": [0, 0, 0, 0, 0, 0.0083, 0.14], "C left in broken ligands by its first dose": [3.0, 3.0, 3.1, 3.4, 4.1, 4.1, 3.9], "at_375_°C_where_the_cycles_give_no_growth": {"left_on_each_nm2": {"Si*": 15, "Sc(CH3NCH2)(N(CH3)2)*": 1.9}, "most_limiting_step": "Sc(CH3NCH2)(N(CH3)2)* → Sc(N(CH3)2)* + CH3NCH2*, in the dose and purge of SiH3CH3. Its barrier on the bare face is 2.05 eV. Made ten times faster both ways, it raises the growth a few cycles later from 0.11 to 0.87, the most of 19 tried that pile up no residue. Over the last 20 of 200 more cycles the mean growth is 0.86 with that haste, and 0.11 without."}}, "rev-vdW-DF2, if every adsorbate crowds every other": {"50 °C": "no growth of ScSi", "75 to 175 °C": "no growth of ScSi, with solid SiC favoured", "200 to 275 °C": "no growth of ScSi", "300 to 350 °C": "no growth of ScSi, with solid SiC favoured", "375 to 400 °C": "no growth of ScSi", "425 to 475 °C": "no growth of ScSi; the precursor by itself deposits more if its residues can form Sc2C3", "500 °C": "no growth of ScSi; the precursor by itself deposits more if its residues can form ScN", "525 °C": "no growth of ScSi; the precursor by itself deposits more if its residues can form Sc4C3", "550 to 650 °C": "no growth of ScSi"}}, "one_simulated_cycle": {"about": "Cycle 100 of rev-vdW-DF2's simulation at 400 °C, on each nm². Only the largest amounts are given.", "doses": [{"dose": "Sc(N(CH3)2)3", "gases_given_off_less_taken_up": {"CH3NCH2(g)": 0.039, "H2(g)": 0.029, "HCN(g)": 0.02, "Sc(N(CH3)2)3(g)": -0.019, "C2H2(g)": 0.0054}, "left_after_its_purge": {"Si*": 18, "C2*": 6.1, "N*": 2.0, "Sc(CH3NCH2)(N(CH3)2)*": 0.14, "C*": 0.096}, "change_in_solids": {}}, {"dose": "SiH3CH3", "gases_given_off_less_taken_up": {"H2(g)": 0.12, "SiH3CH3(g)": -0.029, "CH3(g)": 0.022, "HCN(g)": 0.013, "C2H2(g)": 0.0084, "CH3NCH2(g)": 0.0078}, "left_after_its_purge": {"Si*": 18, "C2*": 6.1, "N*": 2.0, "Sc(CH3NCH2)(N(CH3)2)*": 0.12, "C*": 0.1}, "change_in_solids": {}}], "atoms_still_piling_up_in_each_cycle": {"C": 0.0095}}, "simulated_window_up_to_400_°C": {"rev-vdW-DF2": "none", "r²SCAN+rVV10": "none", "optB88-vdW": "none", "RPBE": "none", "agreement": "No functional has one.", "rev-vdW-DF2, if every adsorbate crowds every other": "none"}}